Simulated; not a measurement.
{"formula": "Ag4Te", "space_group": "I4/m", "property": "electric field gradients and quadrupole couplings", "method": {"name": "r²SCAN", "program": "dft", "known_error": "In our tests on 74 crystals, 83 quadrupole couplings of various elements lay typically 10% from the measured ones, and within 25% four times in five, though small ones can be far off."}, "notes": ["The gradients are for atoms at rest. Vzz is the tensor's principal value of largest size.", "Spin–orbit coupling is left out, which can move the gradients at and beside Te. In our tests it moved some heavy elements' by next to nothing, and Bi's in Bi₂Se₃ by over half."], "caution": "Some of these results are doubtful; see the notes after them.", "structure": {"cell": {"a": 6.913, "c": 4.147}, "sites": [["Ag", "8h", 0.1854, 0.405, 0], ["Te", "2a", 0, 0, 0]], "relaxed_in": "r²SCAN", "starting_structure": "a calculated one from the Alexandria database"}, "values": {"sites": {"Ag": {"Vzz_1e21_V_per_m2": 2.58, "asymmetry": 0.49, "Vzz_axis": "at right angles to c (towards a neighbouring Te)"}, "Te": {"Vzz_1e21_V_per_m2": -21.4, "asymmetry": 0.0}}}, "ground_state": {"method": "r²SCAN", "program": "dft", "energy_above_hull_meV_per_atom": 98, "magnetic_order": "none"}, "notes_on_the_results": {"notes": ["By Löwdin's projections, Ag's d orbitals hold 9.89 electrons, and dxy + dx²−y² − (dxz + dyz)/2 − dz² is 0.00, with z along the axis of Vzz. These counts move charge from anions to cations, so they compare only between sites with like neighbours, and to about 0.03 electron. A positive imbalance makes Vzz more positive, but uneven p orbitals, which aren't counted, often outweigh it.", "At Te, a coarser mesh of k-points may change the gradient by up to a quarter, or by 0.04 × 10²¹ V/m² where it is small."]}, "run_times": {"this_property": ["r²SCAN single point with electric field gradients (5 atoms, 4,000 k-points): 12 s on 16 vCPUs (AMD EPYC).", "r²SCAN single point with electric field gradients (5 atoms, 2,048 k-points): 26 s on 4 vCPUs (AMD EPYC).", "r²SCAN single point (5 atoms, 864 k-points): 18 s on 4 vCPUs (AMD EPYC).", "Together these used 6.1 vCPU-minutes."]}}